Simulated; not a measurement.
{"formula": "ScCr2HfS6", "space_group": "R3", "property": "relaxed structure and formation energy", "method": {"name": "r²SCAN", "program": "dft", "known_error": "On magnetic metals in our tests, it missed measured formation enthalpies by 0.08 eV per atom and volumes by 2% on average. Its competing phases and elements may have used any of our builds. Put on one zero, their energies agreed within 0.13 meV per atom in nine of ten, but about one magnetic run in fifty ended in another state."}, "notes": ["A learned potential took the relaxation's first steps, and DFT finished it. No distortion of lower symmetry was looked for, except any that an order of spins or orbitals brings, so the crystal may be unstable against one.", "The values with spin–orbit coupling rest on a further run, with no atom moved and the spins started along c. All the others leave it out.", "The hull is built from a list of measured and predicted phases of these elements, in the same method. Most of those were relaxed by a learned potential and then loosely by DFT, which in a few left the potential's cell as it was.", "In our tests the cohesive energies of 22 transition metals missed by 0.4 eV per atom on average, and a compound carries its elements' errors in proportion.", "The states at the Fermi level are averaged over about 0.1 eV.", "A label such as Cr1 counts that element's sites, in the structure's order.", "Our list of phases has no other structure of this formula, so none was compared.", "Without a U, r²SCAN can turn an insulating sulfide or selenide with moments into a metal, as r²SCAN did GaV₄S₈ in our tests, though most such metals had no gap in HSE06 either.", "r²SCAN can give a metal moments that are too large, or that the real one lacks, and can choose the wrong order."], "caution": "Some of these results are doubtful; see the notes after them.", "values": {"formation_energy_eV_per_atom": -1.471, "energy_above_hull_meV_per_atom": 67, "cohesive_energy_eV_per_atom": 4.98, "band_gap_eV": 0.0, "states_at_fermi_level_per_eV_per_atom": 0.34, "unenhanced_sommerfeld_coefficient_mJ_per_K2_per_mol_of_atoms": 0.81, "density_g_per_cm3": 4.42, "volume_Å3_per_atom": 19.52, "magnetic_order": "ferromagnetic", "kind_of_order_is_decided_in_this_method": true, "net_moment_μB_per_formula_unit": 7.0, "formation_energy_with_spin_orbit_eV_per_atom": -1.47, "band_gap_with_spin_orbit_eV": 0.0, "states_at_fermi_level_with_spin_orbit_per_eV_per_atom": 0.34, "dimensions_of_bonding": 3, "is_polar": true, "nearest_neighbours_Å": {"Cr–S": 2.45, "Hf–S": 2.52, "Sc–S": 2.55}, "neighbours": {"Sc": "6 S (3 at 2.55 and 3 at 2.58 Å) [ScS₆ octahedron, angles 83 to 99°]", "Cr1": "6 S (3 at 2.45 and 3 at 2.51 Å) [CrS₆ octahedron, angles 86 to 94°]", "Cr2": "6 S (3 at 2.47 and 3 at 2.52 Å) [CrS₆ octahedron, angles 84 to 95°]", "Hf": "6 S (3 at 2.52 and 3 at 2.55 Å) [HfS₆ octahedron, angles 83 to 98°]", "S1": "2 Cr at 2.47 and 2.51 Å, 1 Hf at 2.52 Å and 1 Sc at 2.58 Å", "S2": "2 Cr at 2.45 and 2.52 Å, 1 Hf at 2.55 Å and 1 Sc at 2.55 Å"}, "shortest_distances_of_other_pairs_Å": {"Cr–Hf": 3.22, "Sc–Cr": 3.23}, "lowest_mixture_of_other_formulas": [{"formula": "HfS2", "space_group": "P-3m1", "share_of_atoms": 0.3, "formation_energy_eV_per_atom": -1.804, "structure_is_from": "the Materials Project"}, {"formula": "Cr5S6", "space_group": "P-31c", "share_of_atoms": 0.275, "formation_energy_eV_per_atom": -0.976, "structure_is_from": "the Materials Project"}, {"formula": "Sc2S3", "space_group": "Fddd", "share_of_atoms": 0.25, "formation_energy_eV_per_atom": -2.197, "structure_is_from": "the Materials Project"}, {"formula": "Cr3S4", "space_group": "C2/m", "share_of_atoms": 0.175, "formation_energy_eV_per_atom": -1.019, "structure_is_from": "the Materials Project"}], "energy_above_that_mixture_meV_per_atom": 67}, "structure": {"cell": {"a": 6.257, "c": 17.271}, "sites": [["Sc", "3a", 0, 0, 0], ["Cr", "3a", 0, 0, 0.187], ["Cr", "3a", 0, 0, 0.6882], ["Hf", "3a", 0, 0, 0.5018], ["S", "9b", 0.0246, 0.3475, 0.7636], ["S", "9b", 0.0309, 0.6858, 0.2628]], "relaxed_in": "r²SCAN", "before_relaxation": {"source": "a calculated one from the Alexandria database", "space_group": "R3", "cell": {"a": 6.249, "c": 17.299}, "sites": [["Sc", "3a", 0, 0, 0], ["Cr", "3a", 0, 0, 0.1849], ["Cr", "3a", 0, 0, 0.6862], ["Hf", "3a", 0, 0, 0.5018], ["S", "9b", 0.0239, 0.3449, 0.7625], ["S", "9b", 0.0303, 0.6875, 0.2618]]}}, "notes_on_the_results": {"notes": ["Through its 6 S, Sc shares a face with 1 Cr, edges with 3 Cr, and corners with 3 Cr and 6 Hf. Through its 6 S, Cr1 shares a face with 1 Sc, edges with 3 Hf, and corners with 3 Sc and 6 Cr (Cr–S–Cr 135 to 138°). Through its 6 S, Cr2 shares a face with 1 Hf, edges with 3 Sc, and corners with 6 Cr (Cr–S–Cr 135 to 138°) and 3 Hf. Through its 6 S, Hf shares a face with 1 Cr, edges with 3 Cr, and corners with 6 Sc and 3 Cr.", "The formation energy is relative to hcp Sc (ferromagnetic in r²SCAN, unlike the real metal; the moments lower that metal by about 40 meV per Sc atom), antiferromagnetic bcc Cr, hcp Hf and orthorhombic S₈.", "The Cr ions lie on a symmetry axis and, by a rough count from the net moment, may have their d level partly filled, and no run started from a Jahn–Teller distortion that alternates from ion to ion. So r²SCAN could have missed a gap that needs such a distortion, or an order of the orbitals or charges."]}, "run_times": {"relaxation_and_ground_state": ["The learned potential PET-OMat, first guess at the structure, which DFT may not use (10 atoms): 9 s on 4 vCPUs (Intel Xeon).", "r²SCAN single point (10 atoms, 4×4×4 k-mesh, spin-polarised): 16 s on 4 vCPUs (AMD EPYC).", "r²SCAN single point, 18 runs (spin-polarised): from 8 s (10 atoms, 245 k-points, light settings) to 3.1 min (40 atoms, 128 k-points) on 16 vCPUs (AMD EPYC), summing to 13 min.", "r²SCAN relaxation, 4 runs (spin-polarised): from 22 s (10 atoms, 6×6×6 k-mesh, 7 steps) to 3.1 min (40 atoms, 48 k-points, 7 steps) on 16 vCPUs (AMD EPYC), summing to 5.9 min.", "r²SCAN single point with band energies, 2 runs (10 atoms, 8×8×8 k-mesh, spin-polarised): 26 s (bands at 18 k-points) and 35 s (bands at 246 k-points) on 16 vCPUs (AMD EPYC).", "r²SCAN single point with density of states (10 atoms, 100 k-points, 800-point k-mesh for the density of states, spin-polarised): 18 s on 16 vCPUs (AMD EPYC).", "r²SCAN+SOC single point with density of states (10 atoms, 100 k-points, 800-point k-mesh for the density of states): 66 s on 16 vCPUs (AMD EPYC).", "Together these used 5.6 vCPU-hours."]}}